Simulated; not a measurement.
{"molecule": "RuCl4", "what": "How ruthenium tetrachloride ionises, takes up an electron and breaks into ions, in the gas", "formula": "Cl4Ru", "about": "Each species is calculated as one molecule in vacuum, in its lowest form found. Molecules are chosen to fill series, and some have never been made.", "series": ["The ions of MCl4, in the gas", "The ions of RuCl3X, in the gas", "The ions of RuX4, in the gas", "The ions of RuH₄₋ₙClₙ, in the gas", "The ions of RuMe₄₋ₙClₙ, in the gas", "The ions of RuF₄₋ₙClₙ, in the gas", "The ions of RuClₙ, in the gas", "The ions of RuCl₄₋ₙBrₙ, in the gas", "The ions of RuCl₄₋ₙ(OH)ₙ, in the gas", "Ions by the loss of Cl from MCl4, in the gas", "Ions by the loss of Cl from RuCl3X, in the gas", "Ions by the loss of X from RuCl3X, in the gas", "Ions by the loss of X from RuX4, in the gas", "Ions by the loss of Cl from RuH₄₋ₙClₙ, in the gas", "Ions by the loss of Cl from RuF₄₋ₙClₙ, in the gas", "Ions by the loss of Cl from RuClₙ, in the gas", "Ions by the loss of Cl from RuCl₄₋ₙBrₙ, in the gas"], "method": {"program": "PySCF 2.15.1, with density fitting. Our own code converges most of its orbitals, by direct minimisation, moves the atoms, and does some of its sums in a faster order.", "structures": "Relaxed in ωB97X-D3(BJ) and def2-TZVP (def2-SVP on C and H past 12 atoms), with core potentials beyond Kr, and with diffuse s and p functions for an anion. Differences of its forces gave the harmonic vibrations. Hirshfeld's charges and spins rest on spherical, spin-restricted Hartree–Fock atoms in their ground configurations, with fractional fillings.", "search": "A neutral's shapes, conformers and spins were searched with the learned potential OrbMol-v2, and then with DFT. Each ion was relaxed in its likely spins, first in def2-SVP, from the neutral's structure, from forms that the potential proposed and, with up to 8 atoms, from stretched and bent ones. It's the lowest form that any start reached, even if its bonds changed. Other isomers weren't searched for, and may lie lower.", "energies": "Differences of single points on those structures, with all electrons and scalar relativity (X2C), in x2c-TZVPPall with diffuse s, p and d functions (on H, x2c-TZVPall with a diffuse s). Each electronic state is the lowest found in ωB97X-D3(BJ), and the other methods start from it. Open shells are unrestricted, and so is a singlet where that was found to lower it. The main method is ωB97M-V, whose VV10 term is added after convergence, and B2GP-PLYP is a double hybrid. Each species has the spin that is lowest in ωB97M-V, unless all three other functionals put another lower. PBE0, and r²SCAN more so, tend to spread a hole or an extra electron too widely, which makes such ions too stable. An anion counts only if it holds its electron, in ωB97M-V and at its own structure, since the energy of one that doesn't depends on the basis.", "CCSD(T)": "On BHandHLYP's determinant of the same state, in x2c-QZVPPall with diffuse s to f functions (on H, x2c-TZVPPall with diffuse s and p). The empty orbitals are cut to the natural ones with fillings over about 10⁻⁴, and MP2 adds the rest. The valence is correlated, with the outer core of groups 1 to 12 and the filled d shell of groups 13 and 14. It isn't extrapolated to a complete basis.", "shared_terms": "Every method's value includes the same spin–orbit shift, from two-component X2C with Boettger's screening, in a split-valence basis, with 30% exact and 70% non-collinear Slater exchange, whose spin part is scaled where a transition metal's spin would otherwise change. In tests that scaling itself lowered a state by up to 0.14 eV (2% of an ionisation energy), and which states had it isn't recorded. The shift can also miss much of a degenerate level's lowering, which matters most in small radicals of heavy metals. Adiabatic values and thresholds are for 0 K, with the same unscaled zero-point energies. Vertical ones have none. An affinity is positive where the anion lies below the neutral.", "neutrals_whose_search_was_refined_in_PBE0-D3(BJ)_in_dft": ["RuCl4", "RuCl3"]}, "checks_against_measurements": ["On 24 measured vertical ionisation energies of transition metals' compounds (d⁰ and d¹⁰ halides and oxides, metallocenes and two carbonyls), ωB97M-V is off by a mean of 0.22 eV (2.3%), which passes the limit of 5% that was set beforehand, as do its trends. It had no case like this one, so this counts as unchecked.", "On 23 measured adiabatic ionisation energies of transition metals' compounds (small oxides, carbonyls, Cp compounds and three monofluorides), ωB97M-V is off by a mean of 0.22 eV (2.9%), which passes the limit of 5% that was set beforehand, as do its trends. It had no case like this one, so this counts as unchecked.", "On 36 measured adiabatic electron affinities of transition metals' compounds (mostly oxides and carbonyls, with only two halides), ωB97M-V is off by a mean of 0.20 eV (9.8%), which passes the limit of 12% that was set beforehand, as do its trends. It had no case like this one, so this counts as unchecked.", "On 14 measured vertical detachment energies (two thirds of them of metal halides' closed-shell anions), ωB97M-V is off by a mean of 0.13 eV (2.7%), but that is too few to judge. It gave no value for 1 more. Its mean signed error is -2.0%, and its largest is 0.22 eV. Its differences between related molecules are 17% off, and 5 of the 5 that are clearly not zero have the right sign. The other methods' mean errors are PBE0-D3(BJ) 11.1% on 14, r²SCAN-D4 15.0% on 14, B2GP-PLYP-D3(BJ) 5.4% on 14, CCSD(T) 1.2% on 14.", "On 16 measured thresholds of dissociative ionisation (of halomethanes, three hydrides and three carbonyls), ωB97M-V is off by a mean of 0.25 eV (2.1%), which passes the limit of 3% that was set beforehand, as do its trends. It had no case like this one, so this counts as unchecked.", "Vertical affinities and the other thresholds have no check of their own."], "check_of_the_search": "120 of these molecules, of up to 25 atoms, were drawn at random and calculated again from other starts, with twice the search. Of 63 main-group ones, 59 kept their ionisation energies and adiabatic affinity within 0.05 eV (about 0.5% of an ionisation energy), and in 1 a value changed by over 0.2 eV or only one search found the ion. Of 57 with a transition metal, 54 kept their ionisation energies and adiabatic affinity within 0.05 eV (about 0.5% of an ionisation energy), and in none a value changed by over 0.2 eV or only one search found the ion.", "check_in_a_second_code": "Psi4 1.11 repeated ωB97M-V's single points for 56 small molecules drawn at random, from its own first guess and with no search for the electronic state. Of 99 adiabatic ionisation energies and affinities, 88 agree within 0.02 eV (about 0.2% of an ionisation energy, or 1% of an affinity), and 9 differ by over 0.1 eV. In 8 of those Psi4's total energies are the higher, as they would be if it stopped in a higher state. The median difference is 0.3 meV. ", "doubts": ["Some of these results are doubtful; see the notes after them."], "ionisation": {"vertical_ionisation_energy": {"eV": {"ωB97M-V": 9.9, "PBE0-D3(BJ)": 9.56, "r²SCAN-D4": 9.2, "B2GP-PLYP-D3(BJ)": 9.33, "CCSD(T)": 9.6}, "agreement": "They agree on its sign, and span 0.70 eV (7% of ωB97M-V's).", "of_which_eV": {"spin–orbit": 0.02}}, "adiabatic_ionisation_energy": {"eV": {"ωB97M-V": 9.84, "PBE0-D3(BJ)": 9.5, "r²SCAN-D4": 9.21, "B2GP-PLYP-D3(BJ)": 9.34, "CCSD(T)": 9.61}, "agreement": "They agree on its sign, and span 0.63 eV (6% of ωB97M-V's).", "of_which_eV": {"zero-point": 0.01, "spin–orbit": 0.02}}, "the_ion's_relaxation_from_the_neutral's_structure_in_ωB97M-V_eV": -0.08, "the_orbital_that_is_emptied_in_ωB97M-V": {"percent_on": {"Ru 4d": 55, "Cl 3p": 44}, "rms_radius_Å": 1.8, "without_that_electron_it_is_a": "doublet"}}, "attachment": {"vertical_electron_affinity": {"eV": {"ωB97M-V": 3.07, "PBE0-D3(BJ)": 2.93, "r²SCAN-D4": 2.71, "B2GP-PLYP-D3(BJ)": 2.71, "CCSD(T)": 2.92}, "agreement": "They agree on its sign, and span 0.36 eV (12% of ωB97M-V's).", "of_which_eV": {"spin–orbit": 0.02}}, "adiabatic_electron_affinity": {"eV": {"ωB97M-V": 4.25, "PBE0-D3(BJ)": 4.12, "r²SCAN-D4": 4.01, "B2GP-PLYP-D3(BJ)": 3.94, "CCSD(T)": 4.25}, "agreement": "They agree on its sign, and span 0.31 eV (7% of ωB97M-V's).", "of_which_eV": {"zero-point": 0.02, "spin–orbit": -0.02}}, "anion's_vertical_detachment_energy": {"eV": {"ωB97M-V": 5.01, "PBE0-D3(BJ)": 4.58, "r²SCAN-D4": 4.32, "B2GP-PLYP-D3(BJ)": 4.65, "CCSD(T)": 4.77}, "agreement": "They agree on its sign, and span 0.69 eV (14% of ωB97M-V's).", "of_which_eV": {"spin–orbit": 0.0}}, "the_ion's_relaxation_from_the_neutral's_structure_in_ωB97M-V_eV": -1.21, "the_extra_electron's_orbital_in_the_relaxed_anion_in_ωB97M-V": {"percent_on": {"Ru 4d": 83, "Ru 5s": 10, "Cl 3p": 6}, "rms_radius_Å": 1.2, "without_that_electron_it_is_a": "quintet"}}, "breaking": {"a_threshold_is": "The least energy that an electron has to bring, for two parts at rest in their lowest forms. An ion can appear later than that, since no barrier or rate of breaking is calculated, and attachment happens only at the molecule's resonances, which aren't calculated either. A negative threshold means that the step gives out energy. To break a bond into neutrals or an ion pair, an electron usually has to excite the molecule first, which can take several eV more than the energy given. Only the breaks that are listed were calculated, and another, such as one within a ligand or the loss of H2 or HX, may need less.", "breaks": [{"parts": [{"species": "RuCl3", "name": "ruthenium trichloride", "spins": {"RuCl3": "quartet", "RuCl3⁺": "triplet", "RuCl3⁻": "quintet"}, "in_ωB97M-V_eV": {"adiabatic ionisation energy": 9.7, "adiabatic electron affinity": 3.87}}, {"species": "Cl", "name": "chlorine atom", "spins": {"Cl": "doublet", "Cl⁺": "triplet", "Cl⁻": "singlet"}, "in_ωB97M-V_eV": {"adiabatic ionisation energy": 12.99, "adiabatic electron affinity": 3.59}}], "thresholds": [{"bond dissociation energy at 0 K": "RuCl4 → RuCl3 + Cl", "eV": {"ωB97M-V": 2.39, "PBE0-D3(BJ)": 2.44, "r²SCAN-D4": 2.61, "B2GP-PLYP-D3(BJ)": 2.62, "CCSD(T)": 2.4}, "agreement": "They agree on its sign, and span 0.23 eV (10% of ωB97M-V's).", "of_which_eV": {"zero-point": -0.04, "spin–orbit": -0.03}}, {"dissociative ionisation": "e⁻ + RuCl4 → RuCl3⁺ + Cl + 2 e⁻", "eV": {"ωB97M-V": 12.09, "PBE0-D3(BJ)": 11.92, "r²SCAN-D4": 11.86, "B2GP-PLYP-D3(BJ)": 11.91, "CCSD(T)": 11.91}, "agreement": "They agree on its sign, and span 0.23 eV (2% of ωB97M-V's).", "of_which_eV": {"zero-point": -0.03, "spin–orbit": -0.03}, "dissociation_energy_of_RuCl4⁺_into_these_in_ωB97M-V_eV": 2.26}, {"dissociative ionisation": "e⁻ + RuCl4 → RuCl3 + Cl⁺ + 2 e⁻", "eV": {"ωB97M-V": 15.38, "PBE0-D3(BJ)": 15.41, "r²SCAN-D4": 15.64, "B2GP-PLYP-D3(BJ)": 15.5, "CCSD(T)": 15.3}, "agreement": "They agree on its sign, and span 0.34 eV (2% of ωB97M-V's).", "of_which_eV": {"zero-point": -0.04, "spin–orbit": 0.0}, "dissociation_energy_of_RuCl4⁺_into_these_in_ωB97M-V_eV": 5.54}, {"dissociative attachment": "e⁻ + RuCl4 → RuCl3⁻ + Cl", "eV": {"ωB97M-V": -1.47, "PBE0-D3(BJ)": -1.15, "r²SCAN-D4": -0.76, "B2GP-PLYP-D3(BJ)": -1.04, "CCSD(T)": -1.42}, "agreement": "They agree on its sign, and span 0.71 eV (48% of ωB97M-V's).", "of_which_eV": {"zero-point": -0.07, "spin–orbit": -0.01}, "dissociation_energy_of_RuCl4⁻_into_these_in_ωB97M-V_eV": 2.78}, {"dissociative attachment": "e⁻ + RuCl4 → RuCl3 + Cl⁻", "eV": {"ωB97M-V": -1.19, "PBE0-D3(BJ)": -1.08, "r²SCAN-D4": -0.96, "B2GP-PLYP-D3(BJ)": -0.89, "CCSD(T)": -1.13}, "agreement": "They agree on its sign, and span 0.30 eV (25% of ωB97M-V's).", "of_which_eV": {"zero-point": -0.04, "spin–orbit": 0.01}, "dissociation_energy_of_RuCl4⁻_into_these_in_ωB97M-V_eV": 3.06}, {"ion pair": "e⁻ + RuCl4 → RuCl3⁺ + Cl⁻ + e⁻", "eV": {"ωB97M-V": 8.51, "PBE0-D3(BJ)": 8.4, "r²SCAN-D4": 8.29, "B2GP-PLYP-D3(BJ)": 8.4, "CCSD(T)": 8.39}, "agreement": "They agree on its sign, and span 0.22 eV (3% of ωB97M-V's).", "of_which_eV": {"zero-point": -0.03, "spin–orbit": 0.01}}]}], "notes": ["In ωB97M-V the lowest dissociative ionisation here is e⁻ + RuCl4 → RuCl3⁺ + Cl + 2 e⁻, at 12.09 eV. It's the lowest in the other methods too.", "In ωB97M-V the lowest dissociative attachment here is e⁻ + RuCl4 → RuCl3⁻ + Cl, at -1.47 eV. Another is lower in r²SCAN-D4."]}, "structures": [{"species": "RuCl4", "spin": "singlet", "spins_relaxed": ["singlet", "triplet", "quintet"], "electronic_energies_of_other_low_spins_over_this_one_eV": {"quintet": {"ωB97M-V": 0.31, "PBE0-D3(BJ)": 0.08, "r²SCAN-D4": -0.03, "B2GP-PLYP-D3(BJ)": 0.27}, "triplet": {"ωB97M-V": 0.34, "PBE0-D3(BJ)": 0.22, "r²SCAN-D4": 0.19, "B2GP-PLYP-D3(BJ)": 0.33}}, "in_ωB97X-D3(BJ)": {"parts": [{"part": "Ru", "count": 1, "Hirshfeld_charge_e": 0.51}, {"part": "Cl", "count": 4, "distances_Å": {"Ru–Cl": 2.163}, "Hirshfeld_charge_e": -0.13}], "angles_degrees": {"Cl–Ru–Cl": [109, 110]}, "zero_point_energy_eV": 0.141, "harmonic_wavenumbers_cm⁻¹": "95 95 96 101 101 418 454 454 455", "atoms_Å": "Ru 0.000 0.000 0.000; Cl -0.236 0.259 2.135; Cl -1.654 -1.160 -0.774; Cl 0.035 1.937 -0.962; Cl 1.857 -1.034 -0.401"}}, {"species": "RuCl4⁺", "spin": "doublet", "⟨S²⟩_in_ωB97M-V": 0.76, "spins_relaxed": ["doublet", "quartet"], "electronic_energies_of_other_low_spins_over_this_one_eV": {"quartet": {"ωB97M-V": 0.36, "PBE0-D3(BJ)": 0.24, "r²SCAN-D4": 0.18, "B2GP-PLYP-D3(BJ)": 0.36}}, "starts_relaxed": {"by the learned potential": 24, "by DFT": 15}, "in_ωB97X-D3(BJ)": {"parts": [{"part": "Ru", "count": 1, "Hirshfeld_charge_e": 0.66, "Hirshfeld_spin": 0.59}, {"part": "Cl", "count": 4, "distances_Å": {"Ru–Cl": 2.114}, "Hirshfeld_charge_e": 0.09, "Hirshfeld_spin": 0.1}], "angles_degrees": {"Cl–Ru–Cl": [107, 108, 110, 111]}, "zero_point_energy_eV": 0.152, "harmonic_wavenumbers_cm⁻¹": "64 86 88 126 132 459 488 489 517", "atoms_Å": "Ru 0.000 0.000 0.000; Cl -0.211 0.293 2.083; Cl -1.683 -1.013 -0.782; Cl 0.129 1.859 -0.997; Cl 1.755 -1.136 -0.308"}}, {"species": "RuCl4⁻", "spin": "quartet", "⟨S²⟩_in_ωB97M-V": 3.77, "spins_relaxed": ["doublet", "quartet", "sextet"], "electronic_energies_of_other_low_spins_over_this_one_eV": {"sextet": {"ωB97M-V": 0.25, "PBE0-D3(BJ)": 0.19, "r²SCAN-D4": 0.18, "B2GP-PLYP-D3(BJ)": 0.21}, "doublet": {"ωB97M-V": 0.4, "PBE0-D3(BJ)": 0.53, "r²SCAN-D4": 0.64, "B2GP-PLYP-D3(BJ)": 0.49}}, "starts_relaxed": {"by the learned potential": 60, "by DFT": 25}, "in_ωB97X-D3(BJ)": {"parts": [{"part": "Ru", "count": 1, "Hirshfeld_charge_e": 0.37, "Hirshfeld_spin": 2.45}, {"part": "Cl", "count": 4, "distances_Å": {"Ru–Cl": 2.279}, "Hirshfeld_charge_e": -0.34, "Hirshfeld_spin": 0.14}], "angles_degrees": {"Cl–Ru–Cl": [90, 179]}, "zero_point_energy_eV": 0.124, "harmonic_wavenumbers_cm⁻¹": "9i 128 155 156 180 290 351 367 367", "atoms_Å": "Ru 0.000 0.000 0.000; Cl 0.942 0.922 1.860; Cl -0.919 -0.914 -1.875; Cl -1.179 1.918 -0.357; Cl 1.158 -1.928 0.370"}}], "notes_on_the_results": {"doubts": ["CCSD(T) is unsure, since its triples move it by 0.84 eV for e⁻ + RuCl4 → RuCl3⁻ + Cl.", "The methods disagree on the spin of RuCl4: the quintet is lower in r²SCAN-D4, by up to 0.03 eV. The relaxed RuCl4 is taken as the singlet in every method.", "In the reference determinant of CCSD(T), RuCl4⁻ at the neutral's structure is a mixture of spins (⟨S²⟩ is 0.90, against 0.75 for a pure doublet), which makes CCSD(T) and B2GP-PLYP-D3(BJ) less sure."]}, "run_times": ["ωB97X-D3(BJ) relaxations of a neutral species, with its vibrations, and its single points in four functionals and with spin–orbit coupling, and its ions at that structure, its Hartree–Fock orbitals and its dipole in small fields, in PySCF (5 atoms): 1,299 s on 8 vCPUs (AMD EPYC).", "CCSD(T) in a quadruple-zeta basis, in PySCF, 12 runs (4 to 5 atoms): 344 to 4,544 s each on 16 vCPUs (AMD EPYC, Intel Xeon).", "search over the ions' shapes, conformers and spins, with the learned potential OrbMol-v2, 2 runs (4 to 5 atoms): 25 to 28 s each on 4 vCPUs (AMD EPYC).", "ωB97X-D3(BJ) relaxations of a cation, with its vibrations, and its single points in four functionals and with spin–orbit coupling, in PySCF (5 atoms): 1,053 s on 8 vCPUs (Intel Xeon).", "ωB97X-D3(BJ) relaxations of an anion, with its vibrations, and its single points in four functionals and with spin–orbit coupling, in PySCF (5 atoms): 1,473 s on 8 vCPUs (AMD EPYC).", "ωB97X-D3(BJ) relaxations of a neutral species, with its vibrations, and its single points in four functionals and with spin–orbit coupling, and its ions at that structure, its Hartree–Fock orbitals and its dipole in small fields, in PySCF, 2 runs (1 to 4 atoms): 20 to 1,414 s each on 4 vCPUs (AMD EPYC).", "ωB97X-D3(BJ) relaxations of a cation, with its vibrations, and its single points in four functionals and with spin–orbit coupling, in PySCF, 2 runs (1 to 4 atoms): 14 to 1,281 s each on 4 vCPUs (AMD EPYC).", "ωB97X-D3(BJ) relaxations of an anion, with its vibrations, and its single points in four functionals and with spin–orbit coupling, in PySCF, 2 runs (1 to 4 atoms): 13 to 1,238 s each on 4 vCPUs (AMD EPYC).", "CCSD(T) in a quadruple-zeta basis, in PySCF, 3 runs (1 atoms): 6 to 10 s each on 4 vCPUs (AMD EPYC)."]}